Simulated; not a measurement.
{"formula": "Pd4Au3Zn", "space_group": "I4/mmm", "property": "plasma frequency and Fermi velocity", "method": {"name": "r²SCAN", "program": "The DFT code and BoltzTraP2 26.3.1", "known_error": "In our tests on 28 metals, its plasma frequencies missed the measured ones by 13% in the median and were mostly too high, most of all in the magnets Fe and FeSn, at 1.7 and 2.6 times the measured."}, "notes": ["BoltzTraP2 interpolated the bands from 2669 irreducible k-points. The sums over the Fermi surface are at 300 K, without spin–orbit coupling. The plasma frequency is Drude's, unscreened. All electrons are taken to have one mean free path λ, which isn't calculated. Correlations that make electrons heavier are left out."], "values": {"plasma_frequency_eV": 5.22, "rms_fermi_velocity_1e5_m_per_s": 5.71, "resistivity_times_mean_free_path_1e-16_ohm_m2": 12.4, "lowest_plasma_frequency_eV": 5.03, "highest_plasma_frequency_eV": 5.32, "resistivity_times_mean_free_path_along_best_axis_1e-16_ohm_m2": 11.8, "resistivity_times_mean_free_path_along_worst_axis_1e-16_ohm_m2": 13.8}, "structure": {"cell": {"a": 4.096, "c": 14.978}, "sites": [["Pd", "8g", 0, 0.5, 0.1198], ["Au", "2a", 0, 0, 0], ["Au", "4e", 0, 0, 0.2499], ["Zn", "2b", 0, 0, 0.5]], "relaxed_in": "r²SCAN", "starting_structure": "a calculated one from the Alexandria database"}, "ground_state": {"method": "r²SCAN", "program": "dft", "energy_above_hull_meV_per_atom": 24, "magnetic_order": "none"}, "notes_on_the_results": {"notes": ["The plasma frequency is 5.32 eV in the ab plane and 5.03 along c, with a root mean square of 5.22. On their own k-mesh, these sums have 0.50 states per eV and atom at the Fermi level.", "The resistivity times λ is 11.8 × 10⁻¹⁶ Ω m² in the ab plane and 13.8 along c, with a harmonic mean of 12.4."]}, "run_times": {"this_property": ["r²SCAN single point with band energies, 2 runs (8 atoms, 400 k-points): 16 s (bands at 65 k-points) and 26 s (bands at 161 k-points) on 4 vCPUs (AMD EPYC).", "r²SCAN single point with band energies, 9 runs (8 atoms, 400 k-points): from 14 s (bands at 320 k-points) to 22 s (bands at 890 k-points) on 16 vCPUs (AMD EPYC), summing to 2.5 min.", "BoltzTraP2, band interpolation and Boltzmann transport, 5 runs (8 atoms, 7 bands): from 9 s (65 irreducible k-points) to 54 s (2,669 irreducible k-points) on 4 vCPUs (Intel Xeon), summing to 1.9 min.", "Together these used 51 vCPU-minutes."]}}